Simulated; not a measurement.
{"title": "Diffusion of Sn through PtAl₂, by Al vacancies", "series": ["Guests in PtAl₂, on the Al site", "Sn in intermetallic compounds, on a host atom's site"], "method": "Plane-wave PAW DFT in our DFT code, in a neutral periodic cell of the ideal crystal, of fixed size, at 0 K, with no zero-point energy or spin–orbit coupling. The learned potential PET-OMat-S 1.0 proposed starting structures, and gives none of the values. r²SCAN relaxed them with quicker settings: a 2×2×2 k-mesh, a smearing of 0.2 eV, coarser grids, larger cores for a host's late metals, and plane waves that fade out around 390 eV. r²SCAN's energies are single points at those structures, on a 6×6×6 mesh (interpolated from a coarser one) with that cutoff at 570 eV and a search for lower electronic and magnetic states, and are extrapolated from a smearing of 0.1 eV to none. PBEsol, RPBE and optB86b-vdW gave single points on the coarse mesh, with spin only where r²SCAN has moments and with those structures stretched to each one's own lattice, and take r²SCAN's correction for the mesh.", "search": "The potential found 5 forms and tried 24 paths between them. r²SCAN then made 6 relaxations, screened the saddles that could matter by single points, and made 3 climbing-image elastic bands, from bent starts. No saddle's vibrations were calculated. The search allows one vacancy, within 5.4 Å of the guest, and at most one host atom on a wrong site, so it leaves out clusters of vacancies. This is diffusion through the perfect lattice, while in a real film grain boundaries are often much faster.", "definitions": "The migration barrier is the highest saddle of the lowest path found on which the guest can travel without end, over the defect's lowest form. The pair has to travel as a whole, so the vacancy must also get round the guest, or leave it and come back. A binding energy is positive where the two attract. The activation energies are the highest saddle over the lone guest on its site, with and without the cost of making the vacancy, and hold at low temperature while few guests are paired. But where a vacancy costs less than the binding energy, most guests on these sites are paired in equilibrium, so the one with equilibrium vacancies counts from the pair, and equals the migration barrier. Clusters aren't allowed for. A guest that prefers another sort of site has to pay that difference too. A removed host atom goes to a reservoir at either of two limits. Each is where the host meets that pure element (face-centred cubic Pt; face-centred cubic Al) or, if that comes first, where the other element's vacancies cost nothing. Each method has its own limits, which are named as in r²SCAN. These are outer bounds, which ignore antisites, the host's other compounds and any that the guest would form. A relaxation volume is by how much the defect would swell a free crystal, and directions are on the conventional cell's three axes.", "known_errors": "Against measurements, the main method's activation energies with equilibrium vacancies, taken at a pure element's chemical potential or midway between the two and not at these records' narrower limits, were 51% off on average (2.25 eV, and at worst 101% too high, for Mo in MoSi₂) for 10 cases in TiC, ZrC, NbC, NiAl, MoSi₂, TiSi₂, CoSi₂ and TiN, and 9 were too high. That misses our mark for the values. The other functionals erred alike. The cell's size and the search's limits explain a part. The rest, which wasn't tested, is probably that real samples are off stoichiometry, and diffuse by clusters of defects or along boundaries. So diffusion in a real film may be many decades faster. The barrier wasn't checked apart from the other terms. In tests, a final mesh 1.6 times as dense moved 9 barriers by 0.01 eV on average (0.4% of their size, and 0.03 eV at most), and 21 vacancies' formation energies by 0.03 eV on average (1.4% of their size, and 0.13 eV at most). Cells of twice the size moved 14 barriers by 0.09 eV on average (3.0% of their size, and 0.39 eV at most), and 12 vacancies' formation energies by 0.07 eV on average (2.3% of their size, and 0.29 eV at most). VASP in our DFT code's place moved 7 barriers by 0.01 eV on average (0.3% of their size, and 0.02 eV at most), and 4 vacancies' formation energies by 0.01 eV on average (0.3% of their size, and 0.02 eV at most). The search can miss a lower path or form. Of 53 routes that a test searched again, twice as hard and with other potentials, 4 ended with a saddle or a resting form over 0.1 eV lower, and 2 with one that much higher, by up to 23% of the barrier. Binding energies are less sure in proportion. The denser mesh moved 7 of them by 0.03 eV on average (9% of their size, and 0.06 eV at most), and the larger cells moved 10 by 0.04 eV (10%, and 0.14 eV at most).", "host": {"name": "PtAl₂", "structure": "fluorite", "space_group": "Fm-3m (225)", "r²SCAN lattice constants, Å": [5.906, 5.906, 5.906], "r²SCAN bulk modulus, GPa": 141, "supercell": "96 sites, at least 11.81 Å from their images", "formation energy, eV per atom": {"r²SCAN": -0.97, "PBEsol": -0.87, "RPBE": -0.88, "optB86b-vdW": -0.88}, "r²SCAN mean Bader charges, e": {"Pt": -4.03, "Al": 2.02}, "r²SCAN chemical potentials, in eV from the pure elements'": {"Pt-rich": {"Pt": 0.0, "Al": -1.45}, "Al-rich": {"Pt": -2.9, "Al": 0.0}}}, "values": {"migration barrier, eV": {"r²SCAN": 1.14, "PBEsol": 1.02, "RPBE": 0.95, "optB86b-vdW": 0.96}, "vacancy's formation energy, eV": {"against pure Al": {"r²SCAN": 2.47, "PBEsol": 2.51, "RPBE": 2.12, "optB86b-vdW": 2.34}, "Pt-rich": {"r²SCAN": 1.02, "PBEsol": 1.21, "RPBE": 0.8, "optB86b-vdW": 1.01}, "Al-rich": {"r²SCAN": 2.47, "PBEsol": 2.51, "RPBE": 2.12, "optB86b-vdW": 2.34}}, "activation energy with equilibrium vacancies, eV": {"Pt-rich": {"r²SCAN": 1.9, "PBEsol": 1.99, "RPBE": 1.51, "optB86b-vdW": 1.73}, "Al-rich": {"r²SCAN": 3.35, "PBEsol": 3.29, "RPBE": 2.83, "optB86b-vdW": 3.05}}, "binding energy of the lowest pair, eV": {"r²SCAN": 0.25, "PBEsol": 0.24, "RPBE": 0.24, "optB86b-vdW": 0.24}, "activation energy at a fixed concentration of vacancies, eV": {"r²SCAN": 0.88, "PBEsol": 0.78, "RPBE": 0.71, "optB86b-vdW": 0.71}, "r²SCAN binding energy of a pair 5.11 Å apart, partly with the quicker settings, eV": 0.03, "the path's highest hop that moves the guest": {"in which": "the guest moves 2.73 Å", "its top over the lowest pair, eV": {"r²SCAN": 1.14, "PBEsol": 1.02, "RPBE": 0.95, "optB86b-vdW": 0.96}}, "directions": "That barrier is for travel in all three dimensions.", "agreement": "r²SCAN, PBEsol, RPBE and optB86b-vdW put the migration barrier from 0.95 to 1.14 eV, a spread of 17% of r²SCAN's value."}, "rates": {"about": "Each is log₁₀ of a rate in s⁻¹, as ν exp(−E/kT) with that functional's energy. ν is 2.4 THz, the frequency in a sine-shaped well of the limiting hop's r²SCAN height, length and mass. That leaves out the entropy and the number of equivalent hops, which can add two or more decades, and an error of 0.1 eV is 0.75 decades at 400 °C.", "one pair's passages over the highest saddle": {"100 °C": {"r²SCAN": -3.0, "PBEsol": -1.4, "RPBE": -0.4, "optB86b-vdW": -0.5}, "400 °C": {"r²SCAN": 3.9, "PBEsol": 4.7, "RPBE": 5.3, "optB86b-vdW": 5.2}, "800 °C": {"r²SCAN": 7.0, "PBEsol": 7.6, "RPBE": 7.9, "optB86b-vdW": 7.9}}}, "the lowest form, in r²SCAN": {"form": "The guest is on a site of Al, 0.11 Å from its centre. Empty site: Al (2.8 Å from the guest).", "guest's nearest atoms' distances, Å": {"Pt": [2.63, 2.63, 2.69, 2.69], "Al": [2.98, 2.98, 2.98, 2.99, 3.08]}, "guest's Bader charge, e": 0.58, "guest's Bader volume, Å³": 20.8, "guest's moment, μB": 0.0, "relaxation volume, Å³": 2.6, "atoms around the guest (x y z from it, Å)": "Pt 1.57 -1.41 -1.57; Pt -1.57 -1.41 1.57; Pt -1.52 1.62 -1.52; Pt 1.52 1.62 1.52; Al -0.01 0.10 -2.98; Al 2.98 0.10 0.01; Al -2.98 0.10 -0.01; Al 0.01 0.10 2.98; Al 0.00 3.08 0.00"}, "the highest saddle, in r²SCAN": {"on a hop in which": "the guest moves 2.73 Å", "guest's nearest atoms' distances, Å": {"Pt": [2.53, 2.53, 3.17, 3.17], "Al": [3.07, 3.07, 3.07, 3.07]}, "guest's Bader charge, e": 0.63, "guest's Bader volume, Å³": 22.1, "guest's moment, μB": 0.0, "relaxation volume, Å³": 2.9, "atoms around the guest (x y z from it, Å)": "Pt 1.33 0.00 -2.16; Pt -2.16 0.00 1.33; Al -0.44 1.48 2.65; Al -0.44 -1.48 2.65; Al 2.65 1.48 -0.45; Al 2.65 -1.48 -0.44; Pt 1.04 -2.80 1.04; Pt 1.04 2.80 1.04"}, "path": {"about": "Energies here are r²SCAN's with the quicker settings, over form A, which is the lowest with the final ones. These hops can be repeated without end, and each round advances the guest by 2.09 Å along [0 1 1] on average.", "forms": {"A": {"energy, eV": 0.0, "form": "The guest is on a site of Al, 0.11 Å from its centre. Empty site: Al (2.8 Å from the guest)."}, "B": {"energy, eV": 0.26, "form": "The guest is on a site of Al, 0.04 Å from its centre. Empty site: Al (4.1 Å from the guest)."}}, "hops": [{"from": "A", "to": "B", "in which": "an atom of Al moves 2.95 Å", "top, eV": 1.03}, {"from": "B", "to": "A", "in which": "an atom of Al moves 2.95 Å", "top, eV": 1.03}, {"from": "A", "to": "A", "in which": "the guest moves 2.73 Å", "top, eV": 1.09}]}, "run_times": ["r²SCAN relaxation of the perfect supercell, in our DFT code (96 atoms): 54 s on 16 vCPUs (Intel Xeon).", "r²SCAN single points at the full cutoff, on the fine mesh with a search for lower electronic states, and on the coarse mesh, in our DFT code, 6 runs (95 to 96 atoms): 26 to 40 s each on one H100.", "single points in PBEsol, RPBE, optB86b-vdW, in our DFT code, 4 runs (95 to 96 atoms): 12 to 17 s each on one H100.", "relaxations of a reference crystal or molecule in each functional, in our DFT code, 8 runs (1 to 4 atoms): 6 to 42 s each on 8 vCPUs (AMD EPYC).", "a search for forms and paths with the learned potential PET-OMat-S 1.0, which only proposes structures (95 atoms): 270 s on 8 vCPUs (Intel Xeon).", "a stretch of the search for the lowest path, which is many r²SCAN relaxations and elastic bands, in our DFT code (95 atoms): 43 s on one H100.", "a search for single sites' forms with the learned potential PET-OMat-S 1.0, which only proposes structures, 2 runs (95 to 96 atoms): 65 to 190 s each on 4 vCPUs (AMD EPYC, Intel Xeon).", "r²SCAN relaxations of one site, in our DFT code, 2 runs (95 to 96 atoms): 23 to 44 s each on 8 vCPUs (AMD EPYC, AMD EPYC 9755)."]}